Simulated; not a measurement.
{"formula": "Fe2B2O5", "space_group": "P-1", "property": "the gap and the moments in a hybrid functional", "method": {"name": "a hybrid functional, starting from the crystal as relaxed in r²SCAN+U (U = 2.5 eV on Fe)", "program": "dft", "settings": {"hybrid": "r2SCAN0"}, "run_in": "r²SCAN0", "as_run": ["The DFT code calculated the crystal as relaxed in r²SCAN+U, with no atom moved and in its magnetic order, in r²SCAN0, which has 25% exact exchange at every range, with the rest of exchange and correlation from r²SCAN."], "in_general": "Bands and any moments are made self-consistent in the hybrid from the ground state's magnetic order, with atoms held and without spin–orbit coupling. The less a crystal screens, the more exact exchange it needs. In our tests against 125 nonmagnetic solids' measured gaps, HSE06 was mostly nearer where PBE0 gave under 5 eV, which averaged 0.5 too wide. PBE0 was nearer above. Beyond 6.5 eV both fell short. The DFT code gives the levels and the moments, and our own scripts find the band edges among them."}, "notes": ["The DFT code calculated the crystal as relaxed in r²SCAN+U, with no atom moved and in its magnetic order, in r²SCAN0, which has 25% exact exchange at every range, with the rest of exchange and correlation from r²SCAN."], "values": {"band_gap_by_r²SCAN0_in_eV": 4.57}, "structure": {"cell": {"a": 3.265, "b": 6.134, "c": 9.395, "alpha": 104.11, "beta": 90.67, "gamma": 91.83}, "sites": [["Fe", "2i", 0.2373, 0.3636, 0.101], ["Fe", "2i", 0.2652, 0.7908, 0.6373], ["B", "2i", 0.3038, 0.3204, 0.6454], ["B", "2i", 0.3349, 0.8748, 0.1692], ["O", "2i", 0.2139, 0.0866, 0.1792], ["O", "2i", 0.2355, 0.2728, 0.4994], ["O", "2i", 0.2556, 0.5255, 0.7387], ["O", "2i", 0.262, 0.6904, 0.0571], ["O", "2i", 0.4408, 0.1419, 0.7032]], "relaxed_in": "r²SCAN+U (U = 2.5 eV on Fe)", "starting_structure": "a calculated one from the Materials Project"}, "notes_on_the_results": {"notes": ["Band gap (r²SCAN0): 4.57 eV, indirect. The least direct gap is 4.99 eV. That is in the zone of the magnetic cell, which is twice as large as the crystal's primitive cell and folds its bands. r²SCAN+U's own gap is 2.87 eV, and its least direct gap is 3.00 eV.", "Moments in r²SCAN0: Fe1 3.47 (3.43 before), Fe2 3.47 (3.43 before) μB, with a net moment of 0.00 μB per formula unit."]}, "run_times": {"this_calculation": ["r²SCAN0 single point with band energies (36 atoms, 20 k-points, bands at 6 k-points, spin-polarised): 1.9 min on 16 vCPUs (AMD EPYC)."]}}